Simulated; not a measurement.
{"material": "amorphous LaAlO₃", "defect": "interstitial N", "method": "These results are calculated by density functional theory, in the hybrid HSE06 unless a key names another functional. The film is modelled by 6 periodic cells, with no surface, which were chosen from 8 for a low energy and a wide gap. First the learned potential PET-MAD-S 1.6 quenched them from the melt at about 60 K/ps, with springs to keep hot anions from pairing. r²SCAN then aged each by keeping whichever of over 100 local disturbances lowered it, and r²SCAN+rVV10 relaxed it to zero stress. Plain r²SCAN then relaxed its atoms once more. Each site is a random hollow of a cell. The film only relaxes about the defect, and isn't melted or annealed with it, so an impurity that was there during growth may be bonded otherwise. The search can move the defect by a bond or more, and to another place at each charge. Our plane-wave PAW DFT code relaxed each charge at fixed volume and spin, first in r²SCAN (500 eV) from distorted starts and from the neighbouring charges' structures, and then in HSE06 (450 eV) from the best of those, at the k-point (¼, ¼, ¼), with Γ too for the band edges. Spin–orbit coupling and zero-point motion are left out. Charged cells have Kumagai and Oba's correction, and vertical levels that of Gake et al., both in our own code, with the film's dielectric constants from perturbation theory in r²SCAN, at Γ in one to three of its cells.", "known_error": "In our tests, mostly on vacancies, H and main-group guests in oxides and nitrides, a site's thermodynamic level in HSE06 moved by 0.05 eV in VASP at the same structures (root mean square), by 0.2 in a cell four times as large, and by 0.2 with 60% more starts, which moved a mean of six sites by 0.1. Most hardly moved, and a few by 1 eV or more. Those starts moved HSE06's vertical levels by 0.4 eV, and formation energies in both HSE06 and r²SCAN by 0.2, apart from two sites in Si₃N₄. Where we compared them, HSE06's gaps of such cells lay from about 1.5 eV under measured ones (SiO₂ and AlN) to about 1 over (Nb₂O₅), so whether a level near an edge is in a real film's gap isn't settled.", "check_against_measurements": "In HSE06, eleven vertical levels in amorphous oxides were 0.9 eV from measured absorption, photoemission and detrapping energies (root mean square), which misses our bar of 0.6, though an absorption also has the attraction that these leave out. The error in a change was 1.2 eV, against 2.1 for predicting none. HSE06's thermodynamic levels in two silicate glasses failed against redox potentials in melts: under 80% of pairs were in order, and changes were worse than predicting none. A melt compensates each charge and these cells don't, and the errors follow the defect's charge, by about 1 eV for each unit.", "definitions": "A level is the Fermi level at which two relaxed charges are equal in energy, whatever barrier lies between them. A vertical level keeps the atoms of its first charge, and has no attraction between electron and hole. Each method's edges are its own highest filled and lowest empty levels of the same cell with nothing added. They can be tail states, and they and the film's own traps can lie on the miscoordinated atoms that a fast quench leaves. U is the level at which a charge gains an electron less that at which it loses one. It is given only at sites where every carrier is on or beside the defect, so its mean needn't be the difference of the mean levels. A carrier counts as spread if under about half of it lies in a sphere of 15 atoms' volume. So small a cell can't hold a shallow, hydrogen-like state. A state with no unpaired electron is spin-restricted. Each method has its own state of each charge, which is the lowest that it found, except that one with a spread carrier has to be 0.7 eV lower to count, and one with a carrier trapped elsewhere 0.5 eV. Charges that weren't tried can be lower, as the film itself can trap further carriers. A bond is any contact within 0.45 Å of the covalent radii's sum that no third atom bridges at over 80°. Formation energies have the Fermi level at the method's own valence edge, and exchange atoms with N₂ molecules. They leave out what the glass itself gained, where undoing the defect shows a gain. An atom's spin or share is that in its Voronoi cell.", "charges_tried": ["+1", "0", "−1", "−2", "−3"], "site": "2 of 6", "place_angstrom": [3.37, 2.57, 7.32], "the_host_cells_atoms_by_number_of_bonds_in_r2scan": {"Al": {"4": 21}, "La": {"6": 4, "7": 9, "8": 5, "9": 3}, "O": {"3": 17, "4": 43, "5": 3}}, "structure_before_relaxing_made_from_the_r2scan_host": {"lattice_angstrom": [[11.411, -0.065, 0.473], [-0.072, 11.292, -0.058], [0.481, -0.054, 11.593]], "positions_angstrom": {"Al1": [11.92, 5.52, 1.99], "Al2": [7.65, 8.76, 8.84], "Al3": [3.62, 9.73, 10.02], "Al4": [2.26, 4.85, 5.57], "Al5": [9.8, 1.09, 1.59], "Al6": [4.79, 3.87, 7.69], "Al7": [2.15, 7.43, 3.64], "Al8": [1.24, 0.4, 2.74], "Al9": [10.94, 6.61, 10.83], "Al10": [7.54, 11.59, 9.66], "Al11": [1.24, 2.41, 1.08], "Al12": [5.51, 10.56, 7.52], "Al13": [8.91, 5.59, 6.35], "Al14": [5.72, 2.47, 2.83], "Al15": [5.04, 7.95, 3.65], "Al16": [11.21, 4.38, 7.81], "Al17": [11.03, 9.11, 3.89], "Al18": [5.98, 10.92, 4.45], "Al19": [9.51, 6.64, 3.52], "Al20": [9.07, 0.08, 4.43], "Al21": [2.03, 7.95, 8.75], "La22": [8.03, 2.12, 7.08], "La23": [11.22, 7.58, 7.05], "La24": [10.89, 3.4, 4.6], "La25": [10.33, 2.48, 10.2], "La26": [11.61, 0.79, 6.89], "La27": [2.59, 9.81, 5.88], "La28": [4.68, 11.22, 0.88], "La29": [6.4, 4.93, 4.74], "La30": [2.49, 4.85, 9.91], "La31": [4.94, 7.1, 7.62], "La32": [2.52, 1.21, 9.29], "La33": [8.25, 9.52, 1.08], "La34": [7.91, 5.55, 9.33], "La35": [8.18, 4.66, 1.39], "La36": [7.71, 8.44, 5.52], "La37": [4.89, 7.22, 0.02], "La38": [5.85, 3.12, 10.69], "La39": [0.9, 8.65, 0.45], "La40": [3.65, 1.87, 5.25], "La41": [10.57, 10.08, 9.61], "La42": [3.56, 4.71, 2.23], "O43": [9.11, 0.75, 8.87], "O44": [8.82, 0.12, 2.7], "O45": [9.65, 6.81, 5.29], "O46": [10.56, 2.89, 7.22], "O47": [4.68, 3.48, 3.88], "O48": [9.83, 9.89, 4.88], "O49": [9.22, 5.48, -0.69], "O50": [0.68, 5.33, 6.11], "O51": [7.92, 3.22, 9.22], "O52": [4.08, 0.08, 10.56], "O53": [10.43, 5.29, 2.9], "O54": [11.34, 1.49, 2.53], "O55": [7.36, 6.26, 6.75], "O56": [5.52, 7.23, 5.2], "O57": [8.68, 4.12, 5.49], "O58": [3.75, 9.01, 11.64], "O59": [9.81, 11.26, 0.18], "O60": [1.78, 3.25, 4.93], "O61": [10.53, 8.25, 11.41], "O62": [6.6, 7.56, 9.55], "O63": [9.93, 1.41, 5.13], "O64": [9.84, 5.5, 7.81], "O65": [6.07, 9.25, 0.84], "O66": [1.69, 0.32, 4.42], "O67": [11.75, 6.11, 0.35], "O68": [5.41, 0.83, 3.42], "O69": [0.8, 8.3, 4.4], "O70": [10.1, 8.11, 2.78], "O71": [1.58, 6.9, 2.04], "O72": [3.97, 3.02, 9.0], "O73": [4.21, 9.69, 8.34], "O74": [3.37, 7.13, 9.54], "O75": [4.88, 10.88, 5.86], "O76": [2.4, 1.2, 1.7], "O77": [0.5, 7.11, 8.93], "O78": [2.4, 7.83, 7.04], "O79": [4.92, 2.62, 1.3], "O80": [9.18, 8.35, 8.1], "O81": [8.06, 9.93, 10.06], "O82": [2.54, 0.83, 6.97], "O83": [7.84, 6.34, 3.25], "O84": [6.92, 0.94, 11.19], "O85": [3.41, 8.65, 3.8], "O86": [6.45, 0.52, 8.38], "O87": [5.79, 3.03, 6.52], "O88": [11.96, 4.01, 9.31], "O89": [1.6, 2.62, 10.98], "O90": [6.64, 9.19, 7.42], "O91": [9.86, 2.6, 12.53], "O92": [7.56, -0.02, 5.32], "O93": [5.54, 5.1, 8.67], "O94": [6.94, 5.09, 11.51], "O95": [2.67, 5.9, 4.26], "O96": [6.22, 9.33, 3.75], "O97": [4.9, 6.7, 2.41], "O98": [0.39, 9.89, 7.0], "O99": [1.85, 9.47, 9.71], "O100": [3.58, 5.05, -0.03], "O101": [11.72, 0.84, 9.28], "O102": [1.25, 4.02, 1.84], "O103": [11.96, 10.05, 2.72], "O104": [3.56, 4.73, 6.75], "O105": [7.18, 3.36, 3.02], "N106": [3.37, 2.57, 7.32]}}, "gap_in_hse06_ev": 5.29, "gap_in_r2scan_ev": 4.23, "levels": [{"charges": "+1/0", "above_valence_edge_in_hse06_ev": 2.94, "below_conduction_edge_in_hse06_ev": 2.35, "above_valence_edge_in_r2scan_ev": 2.09}, {"charges": "0/−1", "above_valence_edge_in_hse06_ev": 2.66, "below_conduction_edge_in_hse06_ev": 2.63, "above_valence_edge_in_r2scan_ev": 1.88}, {"charges": "−1/−2", "above_valence_edge_in_hse06_ev": 3.37, "below_conduction_edge_in_hse06_ev": 1.93, "above_valence_edge_in_r2scan_ev": 2.45}, {"charges": "−2/−3", "above_valence_edge_in_hse06_ev": 2.45, "below_conduction_edge_in_hse06_ev": 2.85, "above_valence_edge_in_r2scan_ev": 1.71}, {"charges": "+1/−1", "above_valence_edge_in_hse06_ev": 2.8, "below_conduction_edge_in_hse06_ev": 2.49, "above_valence_edge_in_r2scan_ev": 1.98}, {"charges": "−1/−3", "above_valence_edge_in_hse06_ev": 2.91, "below_conduction_edge_in_hse06_ev": 2.39, "above_valence_edge_in_r2scan_ev": 2.08}], "vertical_levels": [{"from_charge": "+1", "to_charge": "0", "above_valence_edge_in_hse06_ev": 4.89, "below_conduction_edge_in_hse06_ev": 0.4}, {"from_charge": "0", "to_charge": "+1", "above_valence_edge_in_hse06_ev": 0.66, "below_conduction_edge_in_hse06_ev": 4.63}, {"from_charge": "0", "to_charge": "−1", "above_valence_edge_in_hse06_ev": 4.62, "below_conduction_edge_in_hse06_ev": 0.67}, {"from_charge": "−1", "to_charge": "0", "above_valence_edge_in_hse06_ev": 0.74, "below_conduction_edge_in_hse06_ev": 4.56}, {"from_charge": "−2", "to_charge": "−1", "above_valence_edge_in_hse06_ev": 0.73, "below_conduction_edge_in_hse06_ev": 4.56}, {"from_charge": "−2", "to_charge": "−3", "above_valence_edge_in_hse06_ev": 4.54, "below_conduction_edge_in_hse06_ev": 0.75}, {"from_charge": "−3", "to_charge": "−2", "above_valence_edge_in_hse06_ev": 1.02, "below_conduction_edge_in_hse06_ev": 4.27}], "u_by_charge_in_hse06_ev": {"0": -0.28, "−1": 0.71, "−2": -0.92}, "states_in_hse06": [{"charge": "+1", "unpaired_electrons": 2, "carriers": "on or beside the defect", "lowest_of_the_charges_tried_at_fermi_levels": "below 2.80 eV", "formation_energy_in_hse06_ev": 0.54, "formation_energy_in_r2scan_ev": 1.22, "correction_included_in_hse06_ev": 0.15, "bonds_of_the_added_N": "O at 1.23, La at 2.65, La at 2.88 Å", "new_bonds_between_anions": ["O60–N106 at 1.23 Å"], "atoms_with_most_spin": [{"atom": "N106", "spin": 1.29}, {"atom": "O60", "spin": 0.56, "from_the_added_atom_angstrom": 1.2, "bonds": "N at 1.23, La at 2.55, La at 2.92 Å"}], "unpaired_electrons_tried_in_either_method": [0, 2], "starts": {"HSE06": 1, "r²SCAN": 25}, "largest_force_ev_per_angstrom": 0.018, "relaxed_positions_of_atoms_that_moved_over_0.15_angstrom": {"Al4": [2.5, 5.89, 6.09], "Al9": [10.94, 6.8, 10.83], "La22": [8.04, 2.13, 7.26], "La24": [9.75, 3.12, 3.83], "La26": [11.56, 0.91, 6.81], "La30": [2.39, 4.79, 10.13], "La31": [5.09, 7.1, 7.75], "La35": [8.06, 4.78, 1.32], "La40": [3.87, 1.88, 5.33], "O46": [10.5, 2.83, 7.62], "O49": [9.07, 5.88, -0.52], "O50": [0.94, 5.34, 6.49], "O51": [7.97, 3.21, 9.39], "O57": [8.48, 4.07, 5.59], "O59": [9.68, 11.38, 0.08], "O60": [1.95, 3.27, 4.38], "O61": [10.65, 8.45, 11.43], "O63": [9.65, 1.39, 5.32], "O72": [3.85, 3.14, 9.01], "O74": [3.31, 6.98, 9.45], "O77": [0.41, 7.26, 8.87], "O78": [2.43, 7.58, 6.91], "O79": [5.07, 2.71, 1.33], "O82": [2.51, 1.0, 6.88], "O87": [5.66, 2.97, 6.6], "O88": [11.75, 4.19, 9.57], "O89": [1.54, 2.45, 10.91], "O91": [9.88, 2.69, 12.8], "O92": [7.5, -0.25, 5.34], "O93": [5.72, 5.01, 8.76], "O95": [2.68, 6.08, 4.39], "O102": [1.25, 4.08, 1.53], "O104": [3.88, 5.08, 6.77], "O105": [7.35, 3.29, 3.16], "N106": [0.73, 3.11, 4.48]}}, {"charge": "0", "unpaired_electrons": 1, "carriers": "on or beside the defect", "formation_energy_in_hse06_ev": 3.48, "formation_energy_in_r2scan_ev": 3.31, "bonds_of_the_added_N": "O at 1.33, La at 2.40, La at 2.46, La at 2.55 Å", "new_bonds_between_anions": ["O60–N106 at 1.33 Å"], "atoms_with_most_spin": [{"atom": "N106", "spin": 0.64}, {"atom": "O60", "spin": 0.28, "from_the_added_atom_angstrom": 1.3, "bonds": "N at 1.33, La at 2.52, La at 2.58, La at 2.82 Å"}], "other_minima": [{"uncorrected_energy_over_this_in_hse06_ev": 0.13, "unpaired_electrons": 1}], "unpaired_electrons_tried_in_either_method": [1, 3], "starts": {"HSE06": 2, "r²SCAN": 35}, "largest_force_ev_per_angstrom": 0.012, "relaxed_positions_of_atoms_that_moved_over_0.15_angstrom": {"Al4": [2.44, 5.85, 6.08], "La24": [10.74, 3.38, 4.63], "La30": [2.45, 4.76, 10.14], "La31": [5.1, 7.06, 7.73], "O49": [9.2, 5.67, -0.59], "O50": [0.78, 5.35, 6.22], "O60": [1.81, 3.09, 3.95], "O61": [10.6, 8.39, 11.4], "O73": [4.23, 9.55, 8.27], "O74": [3.32, 6.97, 9.44], "O78": [2.39, 7.52, 6.91], "O89": [1.53, 2.45, 10.9], "O93": [5.7, 5.02, 8.77], "O95": [2.68, 6.04, 4.38], "O102": [1.29, 4.1, 1.44], "O104": [3.73, 5.0, 6.87], "N106": [1.39, 2.82, 5.19]}}, {"charge": "−1", "unpaired_electrons": 0, "carriers": "on or beside the defect", "lowest_of_the_charges_tried_at_fermi_levels": "above 2.80 eV and below 2.91 eV", "formation_energy_in_hse06_ev": 6.14, "formation_energy_in_r2scan_ev": 5.19, "correction_included_in_hse06_ev": 0.04, "bonds_of_the_added_N": "O at 1.51, Al at 1.84, La at 2.41 Å", "new_bonds_between_anions": ["O66–N106 at 1.51 Å"], "other_minima": [{"uncorrected_energy_over_this_in_hse06_ev": 0.39, "unpaired_electrons": 0}], "unpaired_electrons_tried_in_either_method": [0, 2], "starts": {"HSE06": 2, "r²SCAN": 41}, "largest_force_ev_per_angstrom": 0.037, "relaxed_positions_of_atoms_that_moved_over_0.15_angstrom": {"La26": [11.49, 0.71, 6.98], "La40": [3.5, 1.85, 5.19], "O46": [10.68, 2.93, 7.12], "O49": [9.16, 5.63, -0.64], "O50": [0.78, 5.42, 6.24], "O60": [1.82, 3.4, 4.86], "O66": [2.69, 0.03, 3.93], "O76": [2.31, 1.22, 1.51], "N106": [1.34, 0.43, 4.48]}}, {"charge": "−2", "unpaired_electrons": 1, "carriers": "on or beside the defect", "formation_energy_in_hse06_ev": 9.51, "formation_energy_in_r2scan_ev": 7.64, "correction_included_in_hse06_ev": 0.31, "bonds_of_the_added_N": "Al at 1.83, La at 2.37, La at 2.48 Å", "atoms_with_most_spin": [{"atom": "N106", "spin": 0.84}], "other_minima": [{"uncorrected_energy_over_this_in_hse06_ev": 0.11, "unpaired_electrons": 1}, {"uncorrected_energy_over_this_in_hse06_ev": 0.34, "unpaired_electrons": 1}], "unpaired_electrons_tried_in_either_method": [1], "starts": {"HSE06": 3, "r²SCAN": 37}, "largest_force_ev_per_angstrom": 0.01, "relaxed_positions_of_atoms_that_moved_over_0.15_angstrom": {"Al5": [9.54, 1.2, 1.52], "Al8": [1.67, 0.28, 2.94], "Al11": [1.03, 2.41, 1.02], "Al18": [5.87, 10.82, 4.4], "La24": [11.04, 3.05, 4.56], "La26": [11.22, 0.57, 7.02], "O46": [10.72, 2.87, 7.09], "O50": [0.85, 5.39, 6.25], "O54": [10.97, 1.85, 2.33], "O59": [9.58, 11.3, 0.16], "O60": [1.98, 3.38, 4.82], "O63": [9.52, 1.42, 5.28], "O66": [3.11, 0.03, 3.91], "O68": [5.7, 0.83, 3.33], "O73": [4.32, 9.65, 8.44], "O76": [2.21, 1.24, 1.58], "O80": [9.24, 8.21, 8.33], "O82": [2.35, 0.76, 6.86], "O91": [9.44, 2.61, 12.31], "O92": [7.47, -0.33, 5.29], "O96": [6.12, 9.23, 3.68], "O98": [0.34, 9.76, 7.11], "O101": [11.67, 0.76, 9.41], "O103": [12.14, 10.05, 2.79], "O104": [3.69, 4.87, 6.73], "N106": [0.69, 0.89, 4.36]}}, {"charge": "−3", "unpaired_electrons": 0, "lowest_of_the_charges_tried_at_fermi_levels": "above 2.91 eV", "formation_energy_in_hse06_ev": 11.96, "formation_energy_in_r2scan_ev": 9.35, "correction_included_in_hse06_ev": 0.61, "bonds_of_the_added_N": "Al at 1.76, La at 2.35, La at 2.44, La at 2.59, La at 3.22 Å", "unpaired_electrons_tried_in_either_method": [0], "starts": {"HSE06": 2, "r²SCAN": 20}, "largest_force_ev_per_angstrom": 0.039, "relaxed_positions_of_atoms_that_moved_over_0.15_angstrom": {"Al2": [7.75, 8.69, 9.0], "Al3": [3.62, 9.7, 10.3], "Al4": [2.39, 5.2, 5.59], "Al5": [9.75, 1.31, 1.54], "Al7": [2.06, 7.55, 3.6], "Al8": [0.98, 0.61, 2.86], "Al10": [7.61, 11.69, 9.47], "Al12": [5.63, 10.37, 7.65], "Al14": [5.74, 2.37, 2.63], "Al15": [4.9, 7.84, 3.57], "Al18": [5.59, 10.86, 4.32], "Al20": [8.83, 0.15, 4.42], "La22": [7.91, 2.19, 6.96], "La24": [11.03, 3.16, 4.65], "La26": [11.25, 0.6, 7.03], "La27": [2.63, 9.94, 5.77], "La28": [3.84, 10.69, 1.65], "La33": [7.28, 10.72, 0.9], "La35": [8.16, 4.83, 1.39], "La36": [7.46, 8.48, 5.32], "La39": [0.69, 8.58, 0.6], "La40": [3.17, 2.02, 5.2], "La41": [10.6, 10.03, 9.82], "O43": [9.16, 0.73, 8.61], "O44": [8.85, 0.37, 2.7], "O46": [10.95, 2.97, 6.99], "O47": [4.73, 3.23, 3.85], "O48": [9.64, 9.95, 4.83], "O49": [9.17, 5.63, -0.69], "O50": [0.91, 5.56, 6.39], "O51": [8.03, 3.22, 9.1], "O52": [3.83, 0.01, 10.99], "O54": [11.26, 1.63, 2.39], "O58": [3.48, 8.76, 11.79], "O59": [9.64, 11.56, 0.07], "O60": [1.92, 3.85, 4.56], "O61": [10.73, 8.27, 11.4], "O63": [9.53, 1.43, 5.34], "O65": [5.56, 9.38, 0.74], "O66": [3.96, 0.09, 4.17], "O68": [5.94, 0.61, 2.67], "O69": [0.81, 8.46, 4.48], "O70": [10.31, 8.04, 2.87], "O71": [1.48, 6.81, 2.14], "O73": [4.52, 9.6, 8.79], "O75": [5.0, 10.18, 6.04], "O76": [2.29, 1.26, 1.85], "O77": [0.65, 7.03, 8.93], "O78": [2.6, 8.02, 7.11], "O79": [4.79, 2.82, 1.24], "O80": [9.35, 8.14, 8.63], "O82": [2.56, 0.65, 7.0], "O84": [7.29, 1.16, 11.05], "O85": [3.34, 8.72, 3.39], "O88": [11.82, 4.03, 9.41], "O89": [1.75, 2.59, 10.93], "O90": [6.91, 9.14, 7.52], "O91": [9.83, 2.81, 12.48], "O92": [7.24, -0.03, 5.12], "O95": [2.91, 6.3, 4.39], "O96": [6.01, 9.26, 3.58], "O97": [4.93, 6.56, 2.35], "O98": [0.29, 9.8, 7.15], "O103": [11.98, 10.17, 2.86], "O104": [3.67, 4.86, 6.75], "O105": [7.1, 3.44, 2.86], "N106": [1.02, 1.08, 4.56]}}]}